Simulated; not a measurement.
{"formula": "YFeSbO6", "space_group": "P312", "property": "magnetic ground state among collinear orders", "method": {"name": "r²SCAN+U (U = 2.5 eV on Fe)", "program": "dft", "known_error": "On oxides and halides with a U in our tests, it told rightly whether a magnet has a net moment or is an antiferromagnet in 158 of 184, missed measured ordered moments by 0.3 μB on average, and gave an order to 10 of 11 that really have none. Its competing phases and elements may have used any of our builds. Put on one zero, their energies agreed within 0.13 meV per atom in nine of ten, but about one magnetic run in fifty ended in another state."}, "notes": ["The moments are spins alone, and a site's is that within a sphere whose radius is about 0.4 of its atom's shortest bond.", "The values with spin–orbit coupling rest on a further run, with no atom moved and the spins started along c. All the others leave it out.", "In our tests on oxides, the gap in r²SCAN with a U missed measured ones by 0.5 eV on average, and was about as often too wide as too narrow."], "caution": "Some of these results are doubtful; see the notes after them.", "values": {"magnetic_order": "ferromagnetic", "kind_of_order_is_decided_in_this_method": false, "net_moment_μB_per_formula_unit": 4.0, "magnetisation_T": 0.42, "site_moments_μB": {"Fe": 3.38, "O": [0.1, 0.0]}, "with_spin_orbit": {"sizes_of_spin_moments_μB": {"Fe": 3.38}, "net_spin_moment_μB_per_formula_unit": 4.0}, "without_it_on_the_same_k_points": {"sizes_of_spin_moments_μB": {"Fe": 3.38}, "net_spin_moment_μB_per_formula_unit": 4.0}, "list_of_orders_from_another_structure_or_filling": [{"order": "parallel spins", "energy_meV_per_magnetic_atom": 0}, {"order": "spins opposed in all of the Fe–Fe pairs at 4.90 Å and none at 5.07 Å", "energy_meV_per_magnetic_atom": 0.6}, {"order": "spins opposed in all of the Fe–Fe pairs at 4.90 Å and all at 5.07 Å", "energy_meV_per_magnetic_atom": 0.7}, {"order": "spins opposed in none of the Fe–Fe pairs at 4.90 Å and all at 5.07 Å", "energy_meV_per_magnetic_atom": 1.6}]}, "structure": {"cell": {"a": 5.123, "c": 4.897}, "sites": [["Y", "1a", 0, 0, 0], ["Fe", "1d", "1/3", "2/3", 0.5], ["Sb", "1f", "2/3", "1/3", 0.5], ["O", "6l", 0.0048, 0.3647, 0.279]], "relaxed_in": "r²SCAN+U (U = 2.5 eV on Fe)", "starting_structure": "a calculated one, made by putting other elements into a structure from the Materials Project or the Crystallography Open Database and relaxing it with the learned potential PET-OMat"}, "ground_state": {"method": "r²SCAN+U", "program": "dft", "energy_above_hull_meV_per_atom": 80}, "notes_on_the_results": {"notes": ["By their coarse meshes of k-points, the list's energies can be several meV off.", "The runs in the list of orders had another structure, spin state or filling of the orbitals than the ground state, so their energies don't measure the coupling of its spins.", "The magnetic order is undecided, since the lowest states are too close to rank with confidence. One of them has opposed spins and no net moment, and the values are for another.", "This is the lowest state found from 14 collinear starts. The list's distances and energies, per Fe, are from rougher runs with fewer k-points, on one structure close to the final one. With the two compared states relaxed and with the full k-points, the best other state lies 0.6 meV per Fe higher. In the rougher runs, an opposed order at +0.7 meV per Fe has a gap in r²SCAN+U that is 0.25 eV wider than parallel spins'. The list leaves out further states, from +2.4 up.", "Parallel spins gain 125 meV per Fe on leaving the crystal's symmetry, under which the electrons share a degenerate level's orbitals equally. That comes from filling some of those orbitals rather than others, together with the distortion, and mostly from the filling if the atoms hardly move.", "A distortion to a lower symmetry strains the crystal by up to 2.8% and shifts atoms by up to 0.08 Å, which is averaged out in the structure that is given. Before that averaging, Fe has 6 O (2 at 1.88, 2 at 1.89 and 2 at 2.07 Å).", "The electrons with a U may settle in several states, and this is the lowest that a search found in this cell."]}}